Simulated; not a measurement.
{"formula": "LiCoRuF6", "space_group": "P-31c", "property": "refractive index and optical absorption", "method": {"name": "r²SCAN+U by independent particles, moved to HSE06's gap, without excitons, local fields, phonons or spin–orbit coupling", "program": "dft", "known_error": "We have no test on magnets, and in our tests on 54 other crystals with direct gaps over 1.2 eV, it missed the refractive index measured below the gap by 3% on average."}, "notes": ["The onsets share the error of HSE06's gap. In our tests on 44 magnetic insulators of 3d metals, HSE06 missed the measured gap, mostly an edge of absorption, by 0.7 eV on average, and was usually too wide.", "The remaining notes are on the crystal's structure and ground state.", "r²SCAN+U can choose the wrong magnetic order, or give one to a crystal that really has none."], "caution": "Some of these results are doubtful; see the notes after them.", "structure": {"cell": {"a": 5.064, "c": 8.819}, "sites": [["Li", "2c", "1/3", "2/3", 0.25], ["Co", "2d", "2/3", "1/3", 0.25], ["Ru", "2b", 0, 0, 0], ["F", "12i", 0.0062, 0.3324, 0.1277]], "relaxed_in": "r²SCAN+U (U = 2.3 eV on Co)", "starting_structure": "a calculated one from the Alexandria database"}, "values": {"refractive_index_at_long_wavelengths": 1.65, "electronic_permittivity": 2.73, "refractive_index_at_589_nm": 1.68, "refractive_index_at_589_nm_by_polarisation": {"across c": 1.68, "along c": 1.66}, "birefringence_at_long_wavelengths": 0.02, "birefringence_at_589_nm": 0.02, "abbe_number": null, "onset_of_direct_absorption_at_1_per_μm_eV": 2.82, "onset_above_band_gap_eV": 0.17, "onset_of_direct_absorption_at_10_per_μm_eV": 4.32, "direct_absorption_at_589_nm_per_μm": 0, "efficiency_of_an_ideal_solar_cell_0.5_μm_thick_by_direct_absorption_percent": 2.2}, "ground_state": {"method": "r²SCAN+U", "program": "dft", "energy_above_hull_meV_per_atom": 34, "magnetic_order": "ferromagnetic", "kind_of_order_is_decided_in_this_method": false}, "notes_on_the_results": {"notes": ["Every transition is moved up by 1.83 eV, which makes the least direct gap 2.65 eV, as in HSE06. That is also its band gap.", "The transition across r²SCAN+U's least direct gap, at Γ, is forbidden or nearly so: its Kane energy 2|p|²/m is under 0.01 eV. No transition at that point up to 3.0 eV higher has a mean Kane energy of 1 eV.", "The polarisations' onsets lie close together: their spread, from where one reaches 1 per μm to where all do, is 0.01 eV.", "Up to 10 eV, the mean ε₂, smoothed by 0.1 eV, has peaks of 0.73 at 4.4 eV, 1.2 at 5.8 eV and 2.5 at 6.8 eV.", "The mean index rises by 0.0234 from 656 to 486 nm, for an Abbe number of 28.9, which doesn't count, since the crystal absorbs at or near those wavelengths.", "Sunlight (AM1.5G) offers 4.5 mA/cm² above the band gap of 2.65 eV, of which a film 500 nm thick on a mirror, with no reflection at its front, absorbs 1.0. With only the radiative loss of a perfect absorber with that gap, a film's efficiency would be 2.2%. That is as uncertain as the absorption near the edge.", "The shift exceeds the gap that it corrects, so the strength of the absorption near the edge is uncertain. Where that absorption is strong, the index is uncertain too, even at long wavelengths. In a magnet one shift for all transitions is crude, and those within an ion's own shell, which colour many such crystals, are missing.", "The remaining notes are on the crystal's structure and ground state.", "The magnetic order is undecided, since the lowest states are too close to rank with confidence.", "The crystal has moments on Ru, which has no U, and in our tests on such compounds the gap in r²SCAN+U was typically a third of HSE06's.", "The ground state leaves out spin–orbit coupling, which is strong on Ru, and can change or remove the moments, and with them the order and any gap."]}, "run_times": {"this_property": ["HSE06 single point with band energies (18 atoms, 48 k-points, bands at 3 k-points, spin-polarised): 58 s on 16 vCPUs (Intel Xeon).", "r²SCAN+U single point with independent-particle optics (18 atoms, 294 k-points, 147-point k-mesh for the optics, 149 bands, k·p interpolation between the k-points, spin-polarised): 63 s on 16 vCPUs (Intel Xeon).", "r²SCAN+U single point with independent-particle optics (18 atoms, 294 k-points, 1 k-point for the optics, 43 empty bands, spin-polarised): 43 s on 16 vCPUs (Intel Xeon).", "Together these used 44 vCPU-minutes."]}}